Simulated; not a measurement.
{"formula": "RbMgCd3Sb3", "space_group": "Pmm2", "property": "band gap", "method": {"name": "HSE06, without phonons or spin–orbit coupling, but for the values that name the coupling", "program": "dft", "known_error": "In our tests on 27 semiconductors to which it gave under 1 eV, HSE06 missed the measured gap by 0.2 eV on average."}, "notes": ["The change that spin–orbit coupling makes to the gap is from HSE06 made self-consistent with it.", "In our tests on 16 gaps under 4 eV, HSE06 with the coupling was 0.2 eV narrower than measured on average, and it can be 1 eV narrower in an ionic crystal.", "The remaining notes are on the crystal's structure and ground state.", "The ground state's two gaps alone don't show whether spin–orbit coupling has inverted the bands."], "caution": "Some of these results are doubtful; see the notes after them.", "structure": {"cell": {"a": 4.67, "b": 4.684, "c": 11.249}, "sites": [["Rb", "1a", 0, 0, 0], ["Mg", "1c", 0.5, 0, 0.3329], ["Cd", "1b", 0, 0.5, 0.3318], ["Cd", "1b", 0, 0.5, 0.6656], ["Cd", "1c", 0.5, 0, 0.6641], ["Sb", "1a", 0, 0, 0.4951], ["Sb", "1d", 0.5, 0.5, 0.1881], ["Sb", "1d", 0.5, 0.5, 0.8125]], "relaxed_in": "r²SCAN+rVV10", "starting_structure": "a calculated one from the Open Quantum Materials Database"}, "values": {"band_gap_eV": 0.49, "gap_type": "direct", "valence_top_at": "Γ", "conduction_bottom_at": "Γ", "least_direct_gap_eV": 0.49, "band_gap_with_spin_orbit_eV": 0.3, "least_direct_gap_with_spin_orbit_eV": 0.3}, "ground_state": {"method": "r²SCAN+rVV10", "program": "dft", "energy_above_hull_meV_per_atom": 5, "band_gap_eV": 0.26, "band_gap_with_spin_orbit_eV": 0.1, "magnetic_order": "none"}, "notes_on_the_results": {"notes": ["In so narrow a gap the coupling may have inverted the bands, which this calculation doesn't check."]}, "run_times": {"this_property": ["HSE06 single point with band energies, 6 runs (8 atoms): from 19 s (24 k-points, bands at 4 k-points) to 32 s (64 k-points, bands at 4 k-points) on 16 vCPUs (Intel Xeon), summing to 2.5 min.", "HSE06+SOC single point (8 atoms, 75 k-points): 3.8 min on 16 vCPUs (Intel Xeon).", "HSE06+SOC single point with band energies, 2 runs (8 atoms, 75 k-points, bands at 7 k-points): 3.2 to 5.7 min each on 32 vCPUs (AMD EPYC).", "Together these used 6.4 vCPU-hours."]}}